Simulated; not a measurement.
{"formula": "LaSiAs3", "space_group": "Pbca", "property": "optical response and colour of a metal", "method": {"name": "r²SCAN", "program": "dft", "known_error": "In our tests on 21 metals, its reflectance near 633 nm missed the measured one by 4 percentage points in the median, but by 19 to 28 in copper, TiN and AuAl₂, and in an earlier test by 38 in VN."}, "notes": ["The spectrum is that of independent particles, without local fields or spin–orbit coupling. The free electrons' damping isn't calculated, but taken as 0.1 eV. The transitions between bands are smeared by 0.1 eV, and their lifetimes, which would smooth peaks and dips, are left out.", "A reflectance is a flat surface's at normal incidence, and the colour is that of its mirror reflection in daylight. They and ε are means over polarisations. The film is free-standing and has that mean ε, and the sunlight is AM1.5G. The sphere is far smaller than the wavelength, and a value for a range is a mean over photon energy. The dip is the lowest clear local minimum from 390 to 750 nm, and its place is only rough.", "r²SCAN misplaces the f levels of La, so the transitions from or to them are unreliable.", "The lowest plasmon is taken as the first energy at which ε₁ rises through zero with an ε₂ under 2, or under 5 if that zero is sharp. The strongest peak of energy loss can lie far higher. Over 8 eV ε₁ often grazes zero, so the plasmon can be many eV wide, and another zero could have counted. Its energy hasn't been tested against measurement.", "The remaining notes are on the crystal's structure and ground state.", "A real form can lie above another if it is made at high pressure or temperature. DFT can also misrank two forms, as r²SCAN puts rutile above anatase, and hcp Co above bcc."], "values": {"unscreened_plasma_energy_of_free_electrons_eV": 3.88, "least_unscreened_plasma_energy_over_polarisations_eV": 0.67, "polarisation_of_plasmon_and_onset": "along c", "lowest_plasmon_eV": 16.05, "interband_onset_eV": null, "reflectance_percent": {"450 nm": 34, "550 nm": 28, "633 nm": 25, "650 nm": 25}, "permittivity_at_633_nm": {"ε1": 7.3, "ε2": 3.8}, "dip_in_reflectance": {"wavelength_nm": 630, "reflectance_percent": 25}, "interband_ε2": {"0.5 eV": 14, "0.75 eV": 9.3, "1 eV": 8.6, "1.25 eV": 5.0, "1.5 eV": 4.6, "2 eV": 3.6, "3 eV": 10, "5 eV": 12}, "colour_CIELAB": {"L*": 60, "a*": -1, "b*": -9, "C*": 9}, "sunlight_absorbed_by_an_opaque_piece_percent": 58, "daylight_through_a_10_nm_film_percent": 55, "width_of_hyperbolic_range_eV": 0.63, "absorption_of_a_small_sphere_in_water_um2_per_um3": {"400 to 700 nm": 8.1, "700 to 1350 nm": 12}, "mean_interband_ε2_from_800_to_2500_nm": 7.8}, "structure": {"cell": {"a": 5.942, "b": 26.599, "c": 6.026}, "sites": [["La", "8c", 0.0014, 0.091, -0.0003], ["Si", "8c", 0.0837, 0.7073, 0.9141], ["As", "8c", 0.0034, 0.1255, 0.4953], ["As", "8c", 0.0216, 0.2119, 0.9593], ["As", "8c", 0.2497, 0.0002, 0.2505]], "relaxed_in": "r²SCAN", "starting_structure": "a measured one from the Crystallography Open Database"}, "ground_state": {"method": "r²SCAN", "program": "dft", "energy_above_hull_meV_per_atom": 48, "magnetic_order": "none"}, "notes_on_the_results": {"notes": ["The free electrons' plasma energy is 3.88 eV (4.7 along a, 0.7 along b and 4.7 along c). The plasmon is given for light polarised along c, where the crystal conducts best. That polarisation's ε₁ first rises through zero at 1.73 eV, but with an ε₂ of 4.4 that is too damped to count as a plasmon. With such a loss a zero counts only if its width is under a fifth of its energy, and this one's width is 0.67 eV. The lowest zero that is sharp, or has little loss, is the plasmon at 16.05 eV.", "Up to 8 eV, the mean ε₂ of the transitions between bands has a local peak of 16 at 4.0 eV. For light polarised along c, the ε₂ of the transitions between bands is already over 1 at 0.3 eV, the lowest energy that is looked at, so no onset is given. A clear window, in which it stays under 1 just above the plasmon, is looked for only where the plasmon lies under 5 eV.", "At 633 nm, by axis, ε is 3.5 + 3.8i along a, 16 + 4.1i along b and 2.6 + 3.6i along c. Depending on the polarisation, it reflects 19% along a, 37% along b and 18% along c, a contrast of 18 points by the unrounded values.", "Between 0.5 and 5 eV, a small sphere of it in water absorbs with its most prominent peak at 1.45 eV, where its cross-section for each volume is 19 μm² per μm³ and ε is −2.4 + 5.4i for the polarisation that absorbs most. By 5 eV that cross-section has risen further, to 40. The sphere's plasmon needs ε₁ near −3.5 and a small ε₂.", "From 0.69 eV to 1.32 eV the crystal is hyperbolic: ε₁ is negative for one polarisation and positive for another, and in both larger in size than ε₂. The loss matters least at 0.79 eV, where ε is −25 + 15i along a, 9.7 + 5.8i along b and −24 + 17i along c. Its lower end is set by the positive ε₁, and just beyond it ε is 8.5 + 8.8i along b. Its upper end is set by the negative ε₁, and just beyond it ε is −5.6 + 5.6i along a. The next widest such range is from 0.31 to 0.53 eV.", "The remaining notes are on the crystal's structure and ground state.", "Another structure of this formula, one from the Materials Project in space group Pna2_1, lies 42 meV per atom below the crystal."]}, "run_times": {"this_property": ["r²SCAN single point with independent-particle optics (40 atoms, 64 k-points, 16-point k-mesh for the optics, 604 bands, k·p interpolation between the k-points): 4.9 min on 16 vCPUs (AMD EPYC)."]}}